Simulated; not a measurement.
{"formula": "Ba2Y(BO3)2Cl", "space_group": "P2_1/m", "property": "dielectric response", "method": {"name": "r²SCAN perturbation theory, at 0 K", "program": "dft", "known_error": "In our tests against measurements, in r²SCAN, electronic permittivities of main-group and closed-shell compounds were typically 4% too high (65 crystals), and static ones under 20 were 4% off (85, mostly measured at room temperature)."}, "notes": ["The indices and the reflectance, at normal incidence, hold well below the gap and above the vibrations, and the polarisability is by Clausius and Mossotti's relation. A single permittivity is a mean over directions, and the single index and the reflectance follow from the mean electronic permittivity. The principal indices are listed lowest first, and the birefringence is their spread.", "Tensors have x along a and y in the plane of a and b, and a Born tensor is that of the atom at its site's listed position, with a row for each direction of the field. An element's sites are numbered in the structure's order.", "The listed frequencies are harmonic, at Γ and transverse, with each degenerate set given once. Stability away from Γ wasn't calculated.", "The remaining notes are on the crystal's structure and ground state.", "The gap in r²SCAN is typically 20 to 30% too narrow, by our tests."], "values": {"static_permittivity": 11.2, "electronic_permittivity": 3.11, "ionic_permittivity": 8.12, "refractive_index": 1.76, "principal_refractive_indices": [1.708, 1.788, 1.796], "birefringence": 0.088, "reflectance_below_the_gap": 0.076, "electronic_polarisability_Å3_per_formula_unit": 19.0, "static_permittivity_tensor": [[9.64, 0, 0.37], [0, 12.9, 0], [0.37, 0, 11.2]], "electronic_permittivity_tensor": [[3.16, 0, -0.13], [0, 3.2, 0], [-0.13, 0, 2.98]], "born_charges_e": [{"site": "Ba1", "mean": 2.67, "tensor": [[2.89, 0, -0.11], [0, 2.71, 0], [-0.17, 0, 2.43]]}, {"site": "Ba2", "mean": 2.66, "tensor": [[2.44, 0, -0.34], [0, 2.68, 0], [-0.29, 0, 2.87]]}, {"site": "Y", "mean": 3.87, "tensor": [[3.99, 0, -0.03], [0, 3.76, 0], [0.14, 0, 3.86]]}, {"site": "B1", "mean": 2.08, "tensor": [[1.89, 0, -1.1], [0, 2.92, 0], [-1.22, 0, 1.42]]}, {"site": "B2", "mean": 2.05, "tensor": [[2.93, 0, -0.4], [0, 2.71, 0], [-0.51, 0, 0.49]]}, {"site": "O1", "mean": -1.98, "tensor": [[-2.16, 0, 0.59], [0, -1.67, 0], [0.62, 0, -2.11]]}, {"site": "O2", "mean": -1.96, "tensor": [[-3.12, 0, 0.16], [0, -1.59, 0], [0.25, 0, -1.18]]}, {"site": "O3", "mean": -2.05, "tensor": [[-1.6, -0.2, 0.37], [-0.17, -2.63, 0.48], [0.36, 0.41, -1.92]]}, {"site": "O4", "mean": -2.0, "tensor": [[-2.1, 0.21, 0.25], [0.22, -2.46, -0.34], [0.24, -0.29, -1.43]]}, {"site": "Cl", "mean": -1.3, "tensor": [[-1.47, 0, -0.01], [0, -1.33, 0], [-0.03, 0, -1.09]]}], "infrared_active_frequencies_cm-1": [53, 56, 82, 89, 108, 109, 127, 145, 150, 156, 182, 188, 201, 207, 242, 243, 272, 275, 313, 319, 349, 562, 583, 601, 658, 747, 757, 945, 957, 1183, 1212, 1268, 1349], "permittivity_that_each_adds": [0.39, 0.12, 0.91, 1.75, 0.18, 0.18, 0.12, 0.64, 0.01, 0.74, 0.06, 0.08, 0.01, 0.23, 0.6, 0.57, 0.01, 0.45, 0.33, 0.23, 0.12, 0.0, 0.0, 0.01, 0.0, 0.04, 0.0, 0.0, 0.0, 0.12, 0.04, 0.1, 0.05], "other_optical_frequencies_cm-1": [55, 62, 72, 82, 83, 100, 101, 114, 123, 145, 156, 162, 178, 178, 203, 208, 228, 247, 248, 265, 271, 323, 333, 355, 583, 591, 596, 643, 747, 760, 943, 966, 1203, 1217, 1283, 1341], "highest_polar_longitudinal_frequency_cm-1": 1401}, "structure": {"cell": {"a": 6.436, "b": 5.308, "c": 11.31, "beta": 96.08}, "sites": [["Ba", "2e", 0.0923, 0.25, 0.2061], ["Ba", "2e", 0.3428, 0.25, 0.5751], ["Y", "2e", 0.3471, 0.25, 0.9131], ["B", "2e", 0.6237, 0.25, 0.2746], ["B", "2e", 0.7895, 0.25, 0.9269], ["O", "2e", 0.4758, 0.25, 0.3535], ["O", "2e", 0.9924, 0.25, 0.9059], ["O", "4f", 0.2913, 0.5278, 0.7624], ["O", "4f", 0.3247, 0.5303, 0.0656], ["Cl", "2e", 0.8509, 0.25, 0.5862]], "relaxed_in": "r²SCAN", "starting_structure": "a calculated one from the Materials Project"}, "ground_state": {"method": "r²SCAN", "program": "dft", "energy_above_hull_meV_per_atom": 0, "magnetic_order": "none"}, "notes_on_the_results": {"notes": ["Of the 8.12 that the ions add to the mean permittivity, 1.75 comes from the vibration at 89 cm⁻¹ (kinetic energy 57% Cl, 28% Ba and 13% O), 0.91 from that at 82 cm⁻¹ (62% Ba and 34% Cl) and 0.74 from that at 156 cm⁻¹ (46% Cl, 26% Ba and 15% O). The lowest vibration that adds 0.1 or more is at 53 cm⁻¹ (55% Ba, 16% Y, 16% Cl and 11% O), and adds 0.39. The polar vibrations' mean frequency, weighted by what each adds and taken over inverse squares, is 110 cm⁻¹.", "The lowest optical vibration's kinetic energy is 55% Ba, 16% Y, 16% Cl and 11% O, and the highest one's 72% B and 28% O.", "The structure's symmetry forbids piezoelectricity."]}, "run_times": {"this_property": ["r²SCAN DFPT Γ-point phonons, permittivity and Born charges with their ground state (24 atoms, 24 k-points, further k-points of its own for the field's response): 1.9 min on 4 vCPUs (AMD EPYC)."]}}